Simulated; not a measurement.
{"formula": "AuBi2", "space_group": "Fm-3m", "property": "plasma frequency and Fermi velocity", "method": {"name": "r²SCAN+rVV10", "program": "The DFT code and BoltzTraP2 26.3.1", "known_error": "In our tests on 28 metals, its plasma frequencies missed the measured ones by 13% in the median and were mostly too high, most of all in the magnets Fe and FeSn, at 1.7 and 2.6 times the measured."}, "notes": ["BoltzTraP2 interpolated the bands from 511 irreducible k-points. The sums over the Fermi surface are at 300 K, without spin–orbit coupling. The plasma frequency is Drude's, unscreened. All electrons are taken to have one mean free path λ, which isn't calculated. Correlations that make electrons heavier are left out."], "structure": {"cell": {"a": 6.987}, "sites": [["Au", "4a", 0, 0, 0], ["Bi", "8c", 0.25, 0.25, 0.25]], "relaxed_in": "r²SCAN+rVV10", "starting_structure": "a calculated one from the Alexandria database"}, "values": {"plasma_frequency_eV": 6.77, "rms_fermi_velocity_1e5_m_per_s": 13.6, "resistivity_times_mean_free_path_1e-16_ohm_m2": 15.3}, "ground_state": {"method": "r²SCAN+rVV10", "program": "dft", "energy_above_hull_meV_per_atom": 34, "magnetic_order": "none"}, "notes_on_the_results": {"notes": ["On their own k-mesh, these sums have 0.27 states per eV and atom at the Fermi level.", "The remaining notes are on the crystal's structure and ground state.", "Another structure of this formula, one built by analogy with a form of AuSb₂, in space group Pa-3, lies 34 meV per atom below the crystal."]}, "run_times": {"this_property": ["r²SCAN+rVV10 single point with band energies, 7 runs (3 atoms, 8×8×8 k-mesh): from 6 s (bands at 45 k-points) to 15 s (bands at 320 k-points) on 4 vCPUs (AMD EPYC), summing to 75 s.", "BoltzTraP2, band interpolation and Boltzmann transport, 4 runs (3 atoms, 6 bands): from 12 s (45 irreducible k-points) to 18 s (511 irreducible k-points) on 4 vCPUs (AMD EPYC), summing to 56 s.", "Together these used 8.7 vCPU-minutes."]}}